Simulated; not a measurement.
{"formula": "Li2SeO4·H2O", "space_group": "P2_1", "property": "elastic stiffness", "method": {"name": "r²SCAN, from the stresses under strains of about 1% with the atoms relaxed, at 0 K", "program": "dft", "known_error": "In our tests of r²SCAN on semiconductors and insulators without moments, the bulk modulus was typically 6% from the measured one (167 crystals), and the shear modulus 4%, mostly too high (57)."}, "notes": ["The constants are the independent ones, in Voigt's notation, with x along a and y in the plane of a and b.", "The first three moduli are a polycrystal's, as Hill's means of Reuss's and Voigt's bounds, and they give the sound speeds and the Debye temperature. The hydrostatic bulk modulus is a single crystal's, in the limit of zero pressure. The minimum conductivity is Cahill's estimate of what vibrations alone would carry in the same solid fully disordered, at high temperature, and isn't the crystal's.", "An elastically stable crystal can still have unstable vibrations.", "The remaining notes are on the crystal's structure and ground state.", "The gap in r²SCAN is typically 20 to 30% too narrow, by our tests."], "values": {"bulk_modulus_GPa": 22.1, "shear_modulus_GPa": 17.2, "young_modulus_GPa": 41.0, "poisson_ratio": 0.19, "elastically_stable": true, "elastic_constants_GPa": {"C11": 40.8, "C12": 7.7, "C13": 15.5, "C22": 46.8, "C23": 10.1, "C33": 45.2, "C44": 26.1, "C55": 18.4, "C66": 11.8, "C15": -0.8, "C25": 1.4, "C35": 1.5, "C46": -0.1}, "density_g_per_cm3": 2.59, "hydrostatic_bulk_modulus_GPa": 22.0, "bulk_modulus_bounds_GPa": [22.0, 22.2], "shear_modulus_bounds_GPa": [16.5, 17.9], "universal_anisotropy_index": 0.42, "bulk_over_shear_modulus": 1.28, "young_moduli_along_x_y_z_GPa": [35.0, 44.0, 38.0], "linear_compressibilities_along_x_y_z_per_TPa": [16.6, 15.9, 12.9], "longitudinal_sound_speed_km_per_s": 4.17, "transverse_sound_speed_km_per_s": 2.58, "mean_sound_speed_km_per_s": 2.84, "debye_temperature_K": 378, "minimum_lattice_thermal_conductivity_W_per_m_K": 1.0}, "measured": ["Measured: density 2.565 g/cm³.", "Measured: density 2.56 g/cm³ (298 K)."], "structure": {"cell": {"a": 5.568, "b": 4.955, "c": 8.501, "beta": 107.4}, "sites": [["Li", "2a", 0.058, 0, 0.3989], ["Li", "2a", 0.1823, 0.4905, 0.0023], ["H", "2a", 0.4462, 0.0901, 0.3113], ["H", "2a", 0.4775, 0.1834, 0.4863], ["Se", "2a", 0.2175, 0.9916, 0.7931], ["O", "2a", 0.0564, 0.8702, 0.6121], ["O", "2a", 0.1089, 0.8613, 0.9366], ["O", "2a", 0.1736, 0.3209, 0.7909], ["O", "2a", 0.4163, 1.0303, 0.4127], ["O", "2a", 0.4862, 0.4131, 0.1726]], "relaxed_in": "r²SCAN", "starting_structure": "a calculated one from the Materials Project"}, "ground_state": {"method": "r²SCAN", "program": "dft", "energy_above_hull_meV_per_atom": 6, "magnetic_order": "none"}, "run_times": {"this_property": ["r²SCAN relaxation in a fixed cell for the elastic constants, 9 runs (20 atoms, 90 k-points): from 13 s (4 steps) to 28 s (6 steps) on 16 vCPUs (AMD EPYC), summing to 3.3 min."]}}